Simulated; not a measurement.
{"formula": "Cr4VTe8", "space_group": "P-3m1", "property": "plasma frequency and Fermi velocity", "method": {"name": "r²SCAN+rVV10", "program": "The DFT code and BoltzTraP2 26.3.1", "known_error": "In our tests on 28 metals, its plasma frequencies missed the measured ones by 13% in the median and were mostly too high, most of all in the magnets Fe and FeSn, at 1.7 and 2.6 times the measured."}, "notes": ["BoltzTraP2 interpolated the bands from 596 irreducible k-points. The sums over the Fermi surface are at 300 K, without spin–orbit coupling. The plasma frequency is Drude's, unscreened. All electrons are taken to have one mean free path λ, which isn't calculated. Correlations that make electrons heavier are left out.", "These are the figures of the magnetic order that is given, and can change much with that order.", "The remaining notes are on the crystal's structure and ground state.", "r²SCAN+rVV10 can give a metal moments that are too large, or that the real one lacks, and can choose the wrong order."], "values": {"plasma_frequency_eV": 1.93, "rms_fermi_velocity_1e5_m_per_s": 3.58, "resistivity_times_mean_free_path_1e-16_ohm_m2": 51.3, "lowest_plasma_frequency_eV": 1.86, "highest_plasma_frequency_eV": 1.97, "resistivity_times_mean_free_path_along_best_axis_1e-16_ohm_m2": 50.0, "resistivity_times_mean_free_path_along_worst_axis_1e-16_ohm_m2": 54.1, "spin_polarisation_of_current_percent": -5}, "structure": {"cell": {"a": 7.85, "c": 6.16}, "sites": [["Cr", "1a", 0, 0, 0], ["Cr", "3f", 0.5, 0, 0.5], ["V", "1b", 0, 0, 0.5], ["Te", "2d", "1/3", "2/3", 0.2579], ["Te", "6i", 0.1682, 0.8318, 0.7505]], "relaxed_in": "r²SCAN+rVV10", "starting_structure": "a calculated one, made by putting other elements into a structure from the Materials Project or the Crystallography Open Database and relaxing it with the learned potential PET-OMat"}, "ground_state": {"method": "r²SCAN+rVV10", "program": "dft", "energy_above_hull_meV_per_atom": 36, "magnetic_order": "ferromagnetic"}, "notes_on_the_results": {"notes": ["The plasma frequency is 1.97 eV in the ab plane and 1.86 along c, with a root mean square of 1.93.", "The resistivity times λ is 50.0 × 10⁻¹⁶ Ω m² in the ab plane and 54.1 along c, with a harmonic mean of 51.3.", "The mean plasma frequency is 1.33 eV for the majority spin and 1.40 eV for the minority spin, which add in squares. In these sums the two spins have 0.21 and 0.07 states per eV and atom, with root-mean-square velocities of 2.85 and 5.18 × 10⁵ m/s. With one relaxation time, the current's spin polarisation is 5%, in favour of the minority spin."]}, "run_times": {"this_property": ["r²SCAN+rVV10 single point with band energies, 8 runs (13 atoms, 384 k-points, spin-polarised): from 28 s (bands at 37 k-points) to 65 s (bands at 320 k-points) on 16 vCPUs (AMD EPYC), summing to 6.9 min.", "BoltzTraP2, band interpolation and Boltzmann transport, 4 runs (13 atoms, 11 bands): from 4 s (223 irreducible k-points) to 5 s (596 irreducible k-points) on 4 vCPUs (AMD EPYC), summing to 19 s.", "Together these used 1.9 vCPU-hours."]}}